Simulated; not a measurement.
{"formula": "Bi2CoMnO6", "space_group": "C2/c", "property": "band gap", "method": {"name": "HSE06, without phonons or spin–orbit coupling, but for the values that name the coupling", "program": "dft", "known_error": "In our tests on 44 magnetic insulators of 3d metals, HSE06 missed the measured gap, mostly an edge of absorption, by 0.7 eV on average, and was usually too wide."}, "notes": ["The least direct gap is taken within one spin.", "That is with the moments along c, and is only an estimate, since a magnet's band edges may be other states in the two methods.", "Coordinates of k are in the reciprocal axes of the conventional cell.", "The remaining notes are on the crystal's structure and ground state.", "r²SCAN+U can choose the wrong magnetic order, or give one to a crystal that really has none."], "values": {"band_gap_eV": 2.01, "gap_type": "between opposite spins", "valence_top_at": "zone-boundary point k = (1, 0, 0)", "conduction_bottom_at": "zone-boundary point k = (0.5, 0.5, −0.5)", "least_direct_gap_eV": 2.3, "least_direct_gap_at": "zone-boundary point k = (1, 0, 0)", "band_gap_with_spin_orbit_eV": 1.95, "sizes_of_the_largest_moments_within_atomic_spheres_μB": {"Mn": 2.74, "Co": 2.59}}, "structure": {"cell": {"a": 9.548, "b": 5.445, "c": 9.645, "beta": 107.98}, "sites": [["Bi", "8f", 0.1328, 0.2183, 0.6251], ["Co", "4e", 0, 0.2428, 0.25], ["Mn", "4c", 0.25, 0.25, 0], ["O", "8f", 0.0921, 0.1922, 0.0808], ["O", "8f", 0.1522, 0.0412, 0.8413], ["O", "8f", 0.1617, 0.4628, 0.3879]], "relaxed_in": "r²SCAN+U (U = 2.3 eV on Co and 1.7 eV on Mn)", "starting_structure": "a calculated one from the Materials Project"}, "ground_state": {"method": "r²SCAN+U", "program": "dft", "energy_above_hull_meV_per_atom": 22, "band_gap_eV": 1.3, "band_gap_with_spin_orbit_eV": 1.24, "magnetic_order": "ferromagnetic"}, "notes_on_the_results": {"notes": ["The valence top is in the minority spin, and the conduction bottom in the other.", "The gap with spin–orbit coupling is HSE06's, less the 0.06 eV that the coupling takes from the gap in r²SCAN+U on this structure.", "The remaining notes are on the crystal's structure and ground state.", "The crystal's relaxation began in space group C2 with 20 atoms in the primitive cell, and ended within 0.03 Å of the higher symmetry of space group C2/c."]}, "run_times": {"this_property": ["HSE06 single point (20 atoms, 32 k-points, spin-polarised): 47 s on 16 vCPUs (AMD EPYC)."]}}